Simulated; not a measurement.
{"formula": "C12H16N2O2S", "space_group": "P-1", "property": "orbital make-up of the electronic states", "method": {"name": "r²SCAN+rVV10, with Löwdin's projections of the states", "program": "our DFT code", "known_error": "In our tests on 61 crystals, our DFT code and VASP agreed within 0.05 eV on a centre and 1 point on a share nine times in ten, but another choice of orbitals often changes a share by 10 to 60% of itself, and typically moves a centre by 0.1 eV, or by 0.3 for an early metal's d and 0.7 for a metal's p."}, "notes": ["Our DFT code projects the states on free atoms' orbitals, made orthogonal by Löwdin's method, and our own script averages over energy, so counts and shares are approximate.", "A shell's centre is the mean energy of the middle 80% of its filled states, over all its element's atoms, and its marks are the means around their 10% and 90% points. Its count includes its share of the bonds, so a formally empty shell has one too.", "What a shell has below the lowest energy that is counted, as in the 2s bands of N, O and F, is left out, so its count can be short.", "Energies are from the valence-band top, and states are counted down to −12 eV. A shell may have gaps between its marks, so its centre is a mean and needn't be a level. Weight in a distant band can pull a mark far out, and the centre too.", "The shares of the highest filled and the lowest empty state are means over any states that are degenerate with them. Those within 0.3 eV can differ, since a flatter band nearby can outweigh that state.", "The rest of the states lies in shells that aren't named, such as most elements' outer s, or in no orbital, as between the atoms.", "The remaining notes are on the crystal's structure and ground state.", "In a crystal of molecules, the gap in r²SCAN+rVV10 was typically 35 to 45% narrower than by G₀W₀ in our tests."], "structure": {"cell": {"a": 8.159, "b": 8.21, "c": 10.274, "alpha": 99.83, "beta": 107.41, "gamma": 109.88}, "sites": [["C", "2i", 0.029, 0.2173, 0.478], ["C", "2i", 0.0581, 0.402, 0.7016], ["C", "2i", 0.1208, 0.1641, 0.3821], ["C", "2i", 0.14, 0.3472, 0.6123], ["C", "2i", 0.138, 0.6734, 0.3443], ["C", "2i", 0.1674, 0.8575, 0.5648], ["C", "2i", 0.2298, 0.9917, 0.9687], ["C", "2i", 0.252, 0.8037, 0.4773], ["C", "2i", 0.2656, 0.1784, 0.9446], ["C", "2i", 0.3438, 0.0351, 0.1257], ["C", "2i", 0.4553, 0.2366, 0.193], ["C", "2i", 0.4556, 0.3088, 0.0655], ["H", "2i", 0.049, 0.0191, 0.3239], ["H", "2i", 0.0803, 0.9055, 0.9383], ["H", "2i", 0.1153, 0.238, 0.3028], ["H", "2i", 0.1448, 0.5022, 0.8059], ["H", "2i", 0.1232, 0.7012, 0.0413], ["H", "2i", 0.1547, 0.2191, 0.955], ["H", "2i", 0.2574, 0.9607, 0.6675], ["H", "2i", 0.2687, 0.1972, 0.443], ["H", "2i", 0.2673, 0.1793, 0.839], ["H", "2i", 0.2923, 0.4036, 0.647], ["H", "2i", 0.2808, 0.9131, 0.9058], ["H", "2i", 0.3813, 0.2912, 0.249], ["H", "2i", 0.4043, 0.8616, 0.5124], ["H", "2i", 0.43, 0.6987, 0.9663], ["H", "2i", 0.4051, 0.7296, 0.7278], ["H", "2i", 0.4733, 0.4497, 0.0894], ["O", "2i", 0.1131, 0.4306, 0.1303], ["O", "2i", 0.4319, 0.6447, 0.3137], ["N", "2i", 0.2505, 0.7414, 0.124], ["N", "2i", 0.3573, 0.9251, 0.1982], ["S", "2i", 0.2413, 0.6096, 0.2293]], "relaxed_in": "r²SCAN+rVV10", "starting_structure": "a measured one from the Crystallography Open Database"}, "values": {"filled_shells": {"C 2p": {"electrons_per_atom": 2.9, "centre_eV": -4.33, "lower_mark_eV": -8.6, "upper_mark_eV": -1.2}, "H 1s": {"electrons_per_atom": 0.7, "centre_eV": -5.11, "lower_mark_eV": -9.8, "upper_mark_eV": -2.2}, "O 2p": {"electrons_per_atom": 4.8, "centre_eV": -3.58, "lower_mark_eV": -7.1, "upper_mark_eV": -2.1}, "N 2p": {"electrons_per_atom": 3.6, "centre_eV": -4.61, "lower_mark_eV": -9.7, "upper_mark_eV": -0.4}, "S 3p": {"electrons_per_atom": 1.5, "centre_eV": -7.31, "lower_mark_eV": -9.8, "upper_mark_eV": -3.9}}, "shares_within_0.3_eV_of_the_valence_band_top_percent": {"N 2p": 46, "C 2p": 42, "H 1s": 6, "O 2p": 2, "the rest": 3}, "shares_within_0.3_eV_of_the_conduction_band_bottom_percent": {"C 2p": 77, "S 3p": 5, "H 1s": 4, "N 2p": 4, "O 2p": 3, "the rest": 8}, "shares_of_the_highest_filled_state_percent": {"C 2p": 48, "N 2p": 41, "H 1s": 6, "O 2p": 2, "the rest": 2}, "shares_of_the_lowest_empty_state_percent": {"C 2p": 73, "H 1s": 6, "S 3p": 5, "N 2p": 5, "O 2p": 3, "the rest": 8}}, "ground_state": {"method": "r²SCAN+rVV10", "program": "our DFT code", "energy_above_hull_meV_per_atom": 211, "magnetic_order": "none"}, "notes_on_the_results": {"notes": ["The remaining notes are on the crystal's structure and ground state.", "Its volume ends 6% smaller than in the measured structure from which it began. The calculation leaves out thermal and zero-point expansion."]}, "run_times": {"this_property": ["Our DFT code, r²SCAN+rVV10 single point with density of states (66 atoms, 48 k-points, 384-point k-mesh for the density of states): 3.5 min on 16 vCPUs (Intel Xeon)."]}}